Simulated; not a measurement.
{"formula": "Mn3Rh4Ga", "space_group": "I4/mmm", "property": "magnetocrystalline anisotropy and orbital moments", "method": {"name": "r²SCAN with spin–orbit coupling, in the projected form, by second variation, summed by tetrahedra, without the spins' canting", "program": "dft", "known_error": "On 20 ferromagnetic metals in our tests, given their measured structures and orders, it had the measured easy direction for 16 and the anisotropy constant within a factor of two for 10, but another order can reverse its sign. r²SCAN has no unique form for spins that can tilt. On 60 random magnets with small cells, in the DFT code but with smearing, older PAW data and coarser k-meshes, the spin–orbit part in its multicollinear form, which we trust less, differed from the projected form's by a median of 21%, and had the other sign for 6."}, "notes": ["The anisotropy is for 0 K, and includes the dipolar energy. We haven't tested the orbital moments against measurements.", "The remaining notes are on the crystal's structure and ground state.", "r²SCAN can give a metal moments that are too large, or that the real one lacks, and can choose the wrong order.", "r²SCAN's large moments on Mn made several metals' volumes over 5% too large in our tests."], "caution": "The crystal's structure or ground state is in some doubt; see the notes after the results.", "structure": {"cell": {"a": 4.243, "c": 12.3}, "sites": [["Mn", "2a", 0, 0, 0], ["Mn", "4e", 0, 0, 0.2501], ["Rh", "8g", 0, 0.5, 0.1226], ["Ga", "2b", 0, 0, 0.5]], "relaxed_in": "r²SCAN", "starting_structure": "a calculated one from the Alexandria database"}, "values": {"anisotropy_constant_MJ_per_m3": 0.91, "anisotropy_energy_meV_per_magnetic_atom": 0.21, "easy_axis": "[0 1 −0.14]", "hard_axis": "a", "direction_is_clear_of_the_k_point_error": true, "orbital_moments_μB": {"spins along [0 1 −0.14]": {"Mn1": 0.02, "Mn2": 0.019, "Rh": 0.001}, "spins along [0 1 0.87]": {"Mn1": 0.022, "Mn2": 0.02, "Rh": 0.005}}}, "ground_state": {"method": "r²SCAN", "program": "dft", "energy_above_hull_meV_per_atom": 2, "magnetic_order": "antiferromagnetic"}, "notes_on_the_results": {"notes": ["In the calculated order, spins are opposed in half of the Mn2–Mn2 pairs at 3.00 Å and in none of the Mn1–Mn2 pairs at 3.08 Å. An element's sites are numbered as they come in the structure. The real crystal's pattern can be another.", "Spin–orbit coupling is added to the collinear state by second variation. In r²SCAN the spin moments within atomic spheres are Mn1 ±3.85; Mn2 ±3.93; Rh ±0.28 and ±0.15 μB.", "The easiest direction is [0 1 −0.14]. Spins along [0 1 0.87] cost 0.210 meV per magnetic atom more, and along a, the hardest, 0.283. The barrier between the first two is K = 0.91 MJ/m³, to within about 0.04 from the k-points and how they are summed. The order has less symmetry than the crystal, and this is for the domain whose spins are reversed by the shortest step along b and kept by that along a.", "In meV per magnetic atom, the energy along [0 1 0.87] less that along [0 1 −0.14] is made of +0.357 from spin–orbit coupling in second variation with smearing, −0.001 from removing the smearing and −0.146 from the dipolar fields between the atoms (without a sample's shape). Half the change in each element's spin–orbit energy is Mn +0.017, Rh +0.327, Ga +0.001. That splits what two elements cause together equally between them, and would add up to the first part if second order were exact.", "Orbital moments are means over a site's atoms, projected on orthogonalised (Löwdin) atomic orbitals, in second variation, and positive where parallel to the atom's spin.", "The dipolar part is summed over the spin density of the run without spin–orbit coupling. It leaves out each atom's field on itself, taking an atom to be all the points that lie nearest to it.", "In its projected form, r²SCAN sees the spin density only along the direction that is being tested, so a tilt of the spins away from that direction has no exchange field. Symmetry lets the spins cant when they lie along some of these directions. The projected form leaves out the energy of that canting, which can exceed the whole anisotropy, and reverse its sign.", "The finest k-mesh has 1,800 points. The directions' energies are summed on it by tetrahedra, which have no smearing but converge more slowly with the k-mesh. The density, the spin and orbital moments and the elements' shares have a Gaussian smearing of 0.1 eV. The PAW data and the cutoff, of 528 eV, are the defaults of the DFT code.", "The remaining notes are on the crystal's structure and ground state.", "In its magnetic order, a distortion strains the crystal by up to 0.4%, which is averaged out in the structure that is given."]}, "run_times": {"this_property": ["r²SCAN single point (16 atoms, 225 k-points, spin-polarised): 75 s on 8 vCPUs (Intel Xeon).", "NumPy and SciPy, dipolar sum over the spin density: 10 s on 8 vCPUs (Intel Xeon).", "r²SCAN single point with force-theorem magnetic anisotropy, continued from the converged state (16 atoms, 225 k-points, 1,800-point k-mesh for the non-self-consistent bands, spin-polarised): 19 min on 8 vCPUs (Intel Xeon).", "Together these used 2.7 vCPU-hours."]}}